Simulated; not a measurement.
{"step": "Ti(HCl)(NH2)* → Ti(NH2)* + HCl*", "face": "TiN(100)", "about": "Part of a network of reactions for the thermal atomic layer deposition of TiN on itself. The slab was cut from the crystal at rev-vdW-DF2's lattice (a = 4.230 Å), and is 6.4 Å thick, with its lowest 50% of atoms held and N and Ti outermost. In rev-vdW-DF2 it had the lowest surface energy of 6 endings with the film's own formula, of 6 low-index faces that aren't polar, each in its smallest cell. In rev-vdW-DF2's tests of this slab with Cl, CO and an adatom, a finer k-mesh than the energies' moved an energy of adsorption by up to 0.03 eV (1.4%), a wider cell (where the site was the same) by 0.010 eV (0.5%), and more held layers by 0.12 eV (6.2%), where the percentages are of those energies' mean size. Its low work function can bring the program's warning of density in the vacuum, but 7.5 Å more vacuum moved the energies of NH₃, NH₂ and Br by under 0.001 eV (0.1% of their binding). Vibrations are taken on a rigid slab, so by the reduced mass the stretch of a bond to one of its N, other than H's, can be a quarter or more too low.", "method": "Plane-wave PAW DFT in our DFT code. rev-vdW-DF2 made the structures and vibrations, from starts that learned potentials proposed, and r²SCAN+rVV10, optB88-vdW and RPBE are single points on those structures. optB88-vdW is close kin to rev-vdW-DF2, so their agreement shows little, and RPBE has no dispersion, so it binds large fragments too weakly. A star marks what is adsorbed. Each fragment is alone in its cell on a clean face, where a film that grows is crowded and rough. Energies are electronic, with no zero-point energy unless they say so. The slab is Ti48N48, with its lowest 48 atoms held, in a cell of 1.07 nm² by 25 Å, with a dipole correction. Its k-mesh is 2×2 shifted for structures and 3×3 for energies, which are extrapolated from a Gaussian smearing of 0.2 eV. Each energy had a search for lower electronic states. rev-vdW-DF2's also tested for a magnet, and the other methods have spin only where it found one. Wavenumbers are with the slab held still, so by the reduced mass the stretch of a bond to one of its atoms is too low, by up to about half where that atom is much the lighter. Reactants and products are each at their lowest found, and apart, from runs that aren't among those timed here. Atoms count as bonded within 1.22 times the sum of their covalent radii plus 0.1 Å, and hollows of different stacking aren't told apart.", "search": "The learned potential PET-MAD began 18 scans and 40 guesses with the bonds half made, and refined the lowest, which it also tried at 24 other places. Another learned potential climbed from 32 copies of the lowest tops. DFT tried 1 of the lowest paths, and a lower one may exist. Moves between sites and conformers are taken to be faster than the step. One calculator jumped between all these structures, which is the likely cause of any warning on its trajectory's energy.", "known_errors": ["Against 15 barriers of small molecules on Ru, Rh, Ir and NiAl, derived from measurements (three are those of functionals that match molecular beams, one of them RPBE), the mean absolute error was 0.41 eV (46% of the mean size) in rev-vdW-DF2, 0.50 (55%) in r²SCAN+rVV10, 0.35 (39%) in optB88-vdW and 0.16 (18%) in RPBE. On average rev-vdW-DF2 put the 7 from the gas 0.56 eV (77%) too low, the 5 splittings on the surface 0.29 eV (31%) too low and the 3 recombinations 0.28 eV (22%) too high. In rev-vdW-DF2, 29 differences between them of over 0.2 eV (0.87 on average) were 58% off, and 86% had the right sign. So rev-vdW-DF2 missed our pass mark (0.2 eV and 25%, with differences under 50% off and 85% right in sign). RPBE met it. Trends between faces are barely tested. No measured case had a halogen, a precursor or a large ligand, or was on Mo or a silicide.", "In all 26 whole reactions that were checked against tabulated enthalpies (of metal halides, carbonyls and RuO₄), all four methods put the way from the gaseous precursor to the film too far uphill, by a mean 1.6 to 1.9 eV a molecule (47% to 57% of the mean size). Their spread doesn't show this error, and how it's shared among the steps is unknown.", "A random 162 steps were searched again on PET-MAD alone, about three times as hard and from another seed. In rev-vdW-DF2 its top was over 0.1 eV lower (about 14% of a typical barrier) in 24, and that much higher in 11. Only 10 of the lower ones were converged saddles that lead to the products, and those were at most 0.5 eV lower.", "As a test of the program alone, VASP made r²SCAN+rVV10 single points on the same structures for 1099 steps of smaller fragments without spin. Its barriers differed from our DFT code's by a mean 0.004 eV (0.6% of their mean size), and by at most 0.03."], "outcome": "The top is a saddle that was converged on DFT's forces, with a negative curvature along its mode. DFT relaxations from its two sides gave the structures before and after it. Those could stop at 0.05 eV/Å, so either may be a shelf and no true minimum.", "top_above_the_reactants_eV": {"rev-vdW-DF2": 0.43, "r²SCAN+rVV10": 0.43, "optB88-vdW": 0.43, "RPBE": 0.34, "range": "0.09 eV, 22% of their mean size (0.00 eV without RPBE)"}, "rates": {"about": "By transition-state theory, at kT/h over the highest in free energy of the top and the two sides, with no tunnelling, diffusion or count of equivalent paths. Where two fragments meet, a constant is per site, and is to be multiplied by both coverages. The adsorbate's atoms vibrate harmonically on a rigid slab, with imaginary modes and those under 50 cm⁻¹ raised to that, which understates the entropy of what is loosely bound.", "°C": [200, 300, 400], "forward": {"rev-vdW-DF2_zero_point_change_to_the_top_eV": 0.08, "rev-vdW-DF2_prefactor_over_the_top_at_300_°C_per_s": "7.3e+12", "log10_rate_constant_per_s": {"rev-vdW-DF2": [7.4, 8.4, 9.1], "r²SCAN+rVV10": [7.4, 8.4, 9.1], "optB88-vdW": [7.4, 8.4, 9.1], "RPBE": [8.3, 9.1, 9.7], "range": [0.9, 0.7, 0.6], "range_without_RPBE": [0.0, 0.0, 0.0]}}}, "in_rev-vdW-DF2": {"apart": {"Ti(HCl)(NH2)*": "Ti to 1 N and 4 Ti; N to 1 Ti", "Ti(NH2)*": "Ti to 1 N and 4 Ti; N to 1 Ti"}, "along_the_path": {"before": {"eV_against_the_top_on_the_structures_mesh": -0.38, "parting_Ti1–Cl2_Å": 2.41, "bonded": "Ti to 1 N and 4 Ti; N to 1 Ti"}, "top": {"eV_against_the_top_on_the_structures_mesh": 0.0, "parting_Ti1–Cl2_Å": 3.6, "bonded": "Ti to 1 N and 4 Ti; N to 1 Ti"}, "after": {"eV_against_the_top_on_the_structures_mesh": -0.11, "parting_Ti1–Cl2_Å": 4.71, "bonded": "Ti to 1 N and 4 Ti; Cl to 1 Ti; N to 1 Ti"}}, "at_the_top": {"bonds_to_the_slab_Å": {"Ti1–N(s)": [1.88], "Ti1–Ti(s)": [2.78, 2.89, 2.99, 3.11], "N4–Ti(s)": [2.25]}, "own_bonds_Å": {"Cl2–H3": 1.3, "Ti1–N4": 2.01, "N4–H5": 1.02, "N4–H6": 1.03}, "bader_charge_e": 0.22, "bader_charges_e": {"Ti1": 0.92, "Cl2": -0.34, "H3": 0.25, "N4": -1.29, "H5": 0.34, "H6": 0.33}, "work_function_eV": {"clean": 3.17, "with_it": 2.68}, "d_band_centre_of_the_bonded_atoms_when_clean_eV": 0.79, "moment_of_the_cell_μB": 0.91, "largest_move_of_a_slab_atom_Å": 0.15, "wavenumbers_cm-1": "43i 21 58 90 117 144 162 241 279 321 445 517 568 581 1445 2699 3315 3412", "structure_Å": "Ti1 0.00 0.00 1.86; Cl2 1.22 3.17 3.07; H3 1.15 3.75 4.24; N4 0.12 -1.97 2.21; H5 -0.65 -2.54 2.60; H6 1.01 -2.31 2.60; Ti(s) -2.38 -0.45 -0.09; Ti(s) 0.19 -2.18 -0.03; Ti(s) 1.94 0.40 -0.09; Ti(s) -0.70 2.13 -0.12; N(s) -0.22 -0.01 0.00"}}, "notes": ["HCl* has no energy, as it relaxed to Cl* + H*."], "doubts": ["Some of these results are doubtful; see the notes after them."], "notes_on_the_results": {"doubts": ["No minimum was found for HCl on this face, so the barrier leaves out the products. With HCl as a gas they lie 0.62 eV above the reactants in rev-vdW-DF2, and 0.19 eV above this top, so freeing it takes at least that much more."]}, "run_times": ["a search for a fragment's poses with the learned potential PET-MAD (102 atoms): 566 s on 16 vCPUs (AMD EPYC).", "a search for a step's saddles with the learned potential PET-MAD (102 atoms): 1,134 s on 16 vCPUs (AMD EPYC).", "rev-vdW-DF2 search for a saddle and its ends in our DFT code, with the learned potential PET-MAD choosing the steps (102 atoms): 1,086 s on 16 vCPUs (AMD EPYC).", "rev-vdW-DF2 relaxation of a slab in our DFT code (96 atoms): 72 s on 16 vCPUs (Intel Xeon).", "rev-vdW-DF2 single point on a slab in our DFT code, with a search for lower electronic states, 2 runs (96 atoms): 53 to 339 s each on 16 vCPUs (AMD EPYC, Intel Xeon).", "r²SCAN+rVV10 single point on a slab in our DFT code, with a search for lower electronic states (96 atoms): 141 s on 16 vCPUs (AMD EPYC).", "optB88-vdW single point on a slab in our DFT code, with a search for lower electronic states (96 atoms): 53 s on 16 vCPUs (AMD EPYC).", "RPBE single point on a slab in our DFT code, with a search for lower electronic states (96 atoms): 125 s on 16 vCPUs (Intel Xeon).", "searches for saddles and their ends with a learned potential, and not DFT (102 atoms): 39 s on one shared H100.", "rev-vdW-DF2 single point on a slab in our DFT code, with a search for lower electronic states (102 atoms): 261 s on 32 vCPUs (Intel Xeon).", "r²SCAN+rVV10 single point on a slab in our DFT code, with a search for lower electronic states (102 atoms): 1,317 s on 32 vCPUs (Intel Xeon).", "optB88-vdW single point on a slab in our DFT code, with a search for lower electronic states (102 atoms): 227 s on 32 vCPUs (Intel Xeon).", "RPBE single point on a slab in our DFT code, with a search for lower electronic states (102 atoms): 144 s on 32 vCPUs (AMD EPYC).", "rev-vdW-DF2 force constants of an adsorbate by finite differences in our DFT code (102 atoms): 994 s on 16 vCPUs (AMD EPYC)."]}